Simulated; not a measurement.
{"material": "amorphous Ga₂O₃", "defect": "Ga vacancy", "method": "These results are calculated by density functional theory, in the hybrid HSE06 unless a key names another functional. The film is modelled by 6 periodic cells, with no surface, which were chosen from 8 for a low energy and a wide gap. First the learned potential PET-MAD-S 1.6 quenched them from the melt at about 50 K/ps, with springs to keep hot anions from pairing. r²SCAN then aged each by keeping whichever of over 100 local disturbances lowered it, and r²SCAN+rVV10 relaxed it to zero stress. Plain r²SCAN then relaxed its atoms once more. Each site is a random Ga atom of a cell. The film only relaxes about the defect, and isn't melted or annealed with it. The search can move the defect by a bond or more, and to another place at each charge. Our plane-wave PAW DFT code relaxed each charge at fixed volume and spin, first in r²SCAN (500 eV) from distorted starts and from the neighbouring charges' structures, and then in HSE06 (450 eV) from the best of those, at the k-point (¼, ¼, ¼), with Γ too for the band edges. Spin–orbit coupling and zero-point motion are left out. Charged cells have Kumagai and Oba's correction, and vertical levels that of Gake et al., both in our own code, with the film's dielectric constants from perturbation theory in r²SCAN, at Γ in one to three of its cells. A carrier that is trapped away from the defect gets a point charge of its own, even in a neutral cell. Where such a neutral has one pair and no spin, the defect's point charge is shifted by the dipole of the ions' moves. With a distant carrier the correction is rough, and can be off by more than the error stated below.", "known_error": "In our tests, mostly on vacancies, H and main-group guests in oxides and nitrides, a site's thermodynamic level in HSE06 moved by 0.05 eV in VASP at the same structures (root mean square), by 0.2 in a cell four times as large, and by 0.2 with 60% more starts, which moved a mean of six sites by 0.1. Most hardly moved, and a few by 1 eV or more. Those starts moved HSE06's vertical levels by 0.4 eV, and formation energies in both HSE06 and r²SCAN by 0.2, apart from two sites in Si₃N₄. Where we compared them, HSE06's gaps of such cells lay from about 1.5 eV under measured ones (SiO₂ and AlN) to about 1 over (Nb₂O₅), so whether a level near an edge is in a real film's gap isn't settled.", "check_against_measurements": "In HSE06, eleven vertical levels in amorphous oxides were 0.9 eV from measured absorption, photoemission and detrapping energies (root mean square), which misses our bar of 0.6, though an absorption also has the attraction that these leave out. The error in a change was 1.2 eV, against 2.1 for predicting none. HSE06's thermodynamic levels in two silicate glasses failed against redox potentials in melts: under 80% of pairs were in order, and changes were worse than predicting none. A melt compensates each charge and these cells don't, and the errors follow the defect's charge, by about 1 eV for each unit.", "definitions": "A level is the Fermi level at which two relaxed charges are equal in energy, whatever barrier lies between them. A vertical level keeps the atoms of its first charge, and has no attraction between electron and hole. Each method's edges are its own highest filled and lowest empty levels of the same cell with nothing added. They can be tail states, and they and the film's own traps can lie on the miscoordinated atoms that a fast quench leaves. U is the level at which a charge gains an electron less that at which it loses one. It is given only at sites where every carrier is on or beside the defect, so its mean needn't be the difference of the mean levels. A carrier counts as spread if under about half of it lies in a sphere of 15 atoms' volume. So small a cell can't hold a shallow, hydrogen-like state. A state with no unpaired electron is spin-restricted. Each method has its own state of each charge, which is the lowest that it found before any correction, except that one with a spread carrier has to be 0.7 eV lower to count, and one with a carrier trapped elsewhere 0.5 eV. Charges that weren't tried can be lower, as the film itself can trap further carriers. A bond is any contact within 0.45 Å of the covalent radii's sum that no third atom bridges at over 80°. But two cations, or two anions, that have two N or O neighbours in common count as bonded only if they share a filled orbital near the gap. Formation energies have the Fermi level at the method's own valence edge, and exchange atoms with α-Ga. They leave out what the glass itself gained, where undoing the defect shows a gain. An atom's spin or share is that in its Voronoi cell. Where a state lists contacts between the film's cations, two that have an N or O neighbour in common appear only if they share a filled orbital near the gap. A real bond can be missing from that list.", "charges_tried": ["−1", "−2", "−3"], "site": "6 of 6", "place_angstrom": [8.85, 9.33, 5.57], "bonds_of_the_Ga_that_was_there_in_r2scan": "O at 1.81, O at 1.86, O at 1.86, O at 1.90 Å", "the_host_cells_atoms_by_number_of_bonds_in_r2scan": {"Ga": {"4": 22, "5": 18, "6": 2}, "O": {"2": 3, "3": 56, "4": 4}}, "structure_before_relaxing_made_from_the_r2scan_host": {"lattice_angstrom": [[10.767, -0.296, 0.068], [-0.297, 10.896, -0.041], [0.068, -0.041, 10.843]], "positions_angstrom": {"Ga1": [1.14, 9.29, 4.59], "Ga2": [8.13, 7.17, 9.25], "Ga3": [4.79, 4.86, 0.23], "Ga4": [2.76, 0.01, 2.78], "Ga5": [1.93, 0.48, 8.75], "Ga6": [10.46, 2.01, 8.88], "Ga7": [9.62, 10.47, 2.36], "Ga8": [2.63, 6.65, 9.75], "Ga9": [4.43, 1.13, 6.6], "Ga10": [5.37, 4.27, 3.19], "Ga11": [-0.05, 8.77, 7.74], "Ga12": [5.37, 4.88, 6.39], "Ga13": [1.69, 6.55, 6.71], "Ga14": [8.33, 4.07, 7.97], "Ga15": [5.57, 1.28, 2.25], "Ga16": [6.08, 7.31, 3.98], "Ga17": [6.95, 11.04, 4.67], "Ga18": [4.02, 10.32, 0.0], "Ga19": [9.45, 6.31, 5.85], "Ga20": [8.25, 4.19, 0.0], "Ga21": [6.28, 8.05, 6.69], "Ga22": [5.65, 3.15, 8.64], "Ga23": [2.65, 7.14, 3.75], "Ga24": [8.39, 2.48, 2.87], "Ga25": [3.41, 2.12, 11.18], "Ga26": [9.33, 2.96, 5.45], "Ga27": [10.01, 5.32, 2.82], "Ga28": [4.48, 9.49, 4.92], "Ga29": [5.53, 7.92, 10.11], "Ga30": [7.33, 6.42, 1.52], "Ga31": [0.51, 1.8, 3.92], "Ga32": [7.67, 0.89, 7.79], "Ga33": [1.18, 8.7, 1.13], "Ga34": [2.63, 3.78, 7.97], "Ga35": [0.85, 4.3, 10.81], "Ga36": [6.8, 9.46, 1.71], "Ga37": [7.45, 1.35, 10.71], "Ga38": [3.2, 9.1, 7.88], "Ga39": [9.34, 10.01, 10.29], "Ga40": [2.76, 3.79, 5.13], "Ga41": [2.18, 4.18, 2.38], "O42": [0.66, 10.89, 3.37], "O43": [6.39, 8.95, 4.95], "O44": [4.17, 9.08, 9.45], "O45": [4.62, 4.16, 4.86], "O46": [1.85, 3.05, 0.83], "O47": [8.11, 0.2, 9.44], "O48": [8.92, 5.49, 1.32], "O49": [6.5, -0.11, 2.95], "O50": [2.04, 2.83, 3.69], "O51": [9.03, 2.27, 7.66], "O52": [2.38, 5.37, 3.85], "O53": [0.07, 2.28, 5.57], "O54": [6.5, 7.65, 8.47], "O55": [3.31, 2.58, 6.48], "O56": [-0.04, 7.01, 7.15], "O57": [5.67, 0.92, 0.41], "O58": [4.03, 4.42, 1.88], "O59": [1.33, 8.23, 2.96], "O60": [5.92, 6.48, 5.75], "O61": [3.74, 1.43, 2.11], "O62": [6.7, 3.9, 7.17], "O63": [8.67, 10.06, 3.92], "O64": [8.17, 10.5, 0.97], "O65": [7.73, 10.59, 6.42], "O66": [5.39, 0.42, 5.21], "O67": [0.04, 0.58, 9.38], "O68": [8.01, 1.86, 4.66], "O69": [8.22, 2.55, 1.02], "O70": [10.43, 9.47, 0.98], "O71": [10.1, 3.4, 10.07], "O72": [6.35, 2.79, 2.83], "O73": [1.39, 9.46, 8.58], "O74": [2.65, 9.86, 1.26], "O75": [4.5, 3.23, 10.19], "O76": [6.45, 5.7, 3.11], "O77": [9.35, 8.56, 9.07], "O78": [8.32, 7.74, 6.36], "O79": [4.35, 6.46, 10.46], "O80": [1.32, 7.36, -0.02], "O81": [1.92, 4.76, 6.51], "O82": [9.19, 4.58, 6.39], "O83": [7.26, 7.95, 2.61], "O84": [0.71, 5.12, 1.68], "O85": [3.22, 0.03, 7.41], "O86": [4.56, 8.86, 6.66], "O87": [2.82, 10.2, 4.4], "O88": [4.4, 4.49, 7.96], "O89": [2.01, 4.9, 9.48], "O90": [1.53, 2.37, 8.52], "O91": [10.02, 1.42, 2.63], "O92": [5.3, 9.14, 0.75], "O93": [4.32, 7.93, 3.7], "O94": [5.84, 1.42, 7.87], "O95": [7.25, 7.6, 0.01], "O96": [9.37, 3.82, 3.69], "O97": [3.19, 0.66, 10.14], "O98": [7.31, 2.98, 9.57], "O99": [10.65, 9.31, 6.05], "O100": [2.78, 7.21, 8.01], "O101": [6.56, 5.01, 0.49], "O102": [8.53, 5.39, 9.23], "O103": [2.04, 7.79, 5.41], "O104": [9.96, 6.56, 4.15]}}, "gap_in_hse06_ev": 3.7, "gap_in_r2scan_ev": 2.48, "levels": [{"charges": "−1/−2", "above_valence_edge_in_hse06_ev": 2.33, "below_conduction_edge_in_hse06_ev": 1.36, "above_valence_edge_in_r2scan_ev": 1.28}, {"charges": "−2/−3", "above_valence_edge_in_hse06_ev": 1.91, "below_conduction_edge_in_hse06_ev": 1.78, "above_valence_edge_in_r2scan_ev": 1.13}, {"charges": "−1/−3", "above_valence_edge_in_hse06_ev": 2.12, "below_conduction_edge_in_hse06_ev": 1.57, "above_valence_edge_in_r2scan_ev": 1.21}], "vertical_levels": [{"from_charge": "−2", "to_charge": "−3", "above_valence_edge_in_hse06_ev": 3.29, "below_conduction_edge_in_hse06_ev": 0.41}, {"from_charge": "−3", "to_charge": "−2", "above_valence_edge_in_hse06_ev": 0.75, "below_conduction_edge_in_hse06_ev": 2.95}], "u_by_charge_in_hse06_ev": {"−2": -0.42}, "states_in_hse06": [{"charge": "−1", "unpaired_electrons": 0, "carriers": "on or beside the defect", "lowest_of_the_charges_tried_at_fermi_levels": "below 2.12 eV", "formation_energy_in_r2scan_ev": 7.55, "correction_included_in_hse06_ev": 0.28, "Ga_atoms_that_moved_over_1.2_angstrom_and_may_have_moved_the_defect": 1, "new_bonds_between_anions": ["O78–O99 at 1.46 Å"], "other_minima": [{"uncorrected_energy_over_this_in_hse06_ev": 0.62, "unpaired_electrons": 0}, {"uncorrected_energy_over_this_in_hse06_ev": 0.88, "unpaired_electrons": 2}], "unpaired_electrons_tried_in_either_method": [0, 2], "starts": {"HSE06": 3, "r²SCAN": 23}, "largest_force_ev_per_angstrom": 0.019, "relaxed_positions_of_atoms_that_moved_over_0.15_angstrom": {"Ga1": [-0.21, 8.5, 4.21], "Ga4": [2.83, -0.22, 2.74], "Ga7": [9.87, 10.51, 2.23], "Ga8": [2.66, 6.63, 9.59], "Ga9": [4.34, 1.25, 6.56], "Ga10": [5.49, 4.33, 3.28], "Ga11": [-0.18, 8.64, 7.84], "Ga12": [5.41, 5.17, 6.47], "Ga15": [5.49, 1.16, 3.33], "Ga16": [6.19, 7.26, 4.1], "Ga17": [7.74, 10.47, 4.71], "Ga19": [9.47, 6.1, 6.01], "Ga21": [6.49, 8.52, 6.76], "Ga23": [2.53, 7.56, 3.8], "Ga24": [8.31, 2.29, 2.95], "Ga25": [3.74, 2.03, 11.29], "Ga26": [9.4, 2.75, 5.52], "Ga27": [9.99, 5.12, 2.83], "Ga31": [0.68, 1.9, 3.78], "Ga33": [1.17, 8.66, 0.94], "Ga35": [0.97, 4.15, 10.79], "Ga37": [7.2, 1.42, 10.73], "Ga40": [2.8, 4.06, 5.07], "Ga41": [2.31, 4.39, 2.37], "O42": [0.84, 11.16, 3.05], "O45": [4.64, 4.49, 4.92], "O46": [2.18, 3.15, 0.84], "O47": [7.99, 0.26, 9.53], "O49": [6.89, -0.02, 3.05], "O50": [2.13, 3.06, 3.66], "O52": [2.36, 5.65, 3.8], "O53": [0.23, 2.23, 5.48], "O54": [6.56, 7.8, 8.48], "O55": [3.29, 2.72, 6.41], "O56": [-0.09, 6.83, 7.36], "O57": [5.39, 1.02, 0.19], "O58": [4.18, 4.54, 1.96], "O59": [0.98, 8.14, 2.75], "O60": [6.24, 6.71, 5.94], "O61": [3.94, 1.21, 2.31], "O62": [6.67, 4.07, 7.21], "O63": [9.29, 9.6, 3.8], "O65": [7.45, 10.3, 6.66], "O66": [5.03, 0.53, 5.01], "O68": [8.23, 1.46, 4.77], "O69": [8.02, 2.53, 1.1], "O70": [10.56, 9.56, 0.77], "O72": [6.36, 2.74, 3.22], "O73": [1.31, 9.52, 8.3], "O74": [2.74, 9.6, 1.22], "O76": [6.69, 5.67, 3.27], "O77": [9.3, 8.48, 9.19], "O78": [8.56, 7.74, 6.36], "O80": [1.3, 7.36, -0.25], "O82": [9.22, 4.39, 6.45], "O85": [3.27, 0.16, 7.54], "O86": [4.63, 9.05, 6.66], "O87": [2.89, 9.64, 4.12], "O92": [5.41, 9.27, 0.67], "O93": [4.39, 7.7, 3.93], "O94": [5.8, 1.55, 7.75], "O96": [9.26, 3.71, 3.77], "O97": [2.98, 0.64, 10.31], "O99": [9.71, 8.63, 6.21], "O100": [2.81, 7.28, 7.85], "O103": [1.38, 7.85, 5.29], "O104": [9.84, 6.42, 4.22]}}, {"charge": "−2", "unpaired_electrons": 1, "carriers": "on or beside the defect", "formation_energy_in_r2scan_ev": 8.83, "correction_included_in_hse06_ev": 0.9, "atoms_with_most_spin": [{"atom": "O63", "spin": 0.88, "from_where_the_vacancy_was_made_angstrom": 1.8, "bonds": "Ga at 1.95, Ga at 1.98 Å"}], "unpaired_electrons_tried_in_either_method": [1], "starts": {"HSE06": 3, "r²SCAN": 13}, "largest_force_ev_per_angstrom": 0.013, "relaxed_positions_of_atoms_that_moved_over_0.15_angstrom": {"Ga2": [8.09, 7.17, 8.91], "Ga7": [9.78, 10.45, 2.2], "Ga11": [-0.16, 8.91, 7.55], "Ga12": [5.37, 5.08, 6.39], "Ga15": [5.48, 1.21, 3.33], "Ga17": [7.47, 10.6, 4.78], "Ga21": [6.47, 8.29, 6.7], "Ga24": [8.31, 2.29, 2.9], "Ga25": [3.78, 2.04, 11.26], "Ga27": [9.97, 5.15, 2.88], "Ga35": [0.95, 4.14, 10.81], "Ga37": [7.2, 1.47, 10.7], "O46": [2.12, 3.03, 0.8], "O47": [7.98, 0.27, 9.52], "O49": [6.84, 0.01, 3.02], "O54": [6.36, 7.77, 8.47], "O57": [5.42, 1.02, 0.28], "O60": [5.83, 6.69, 5.73], "O61": [3.9, 1.31, 2.35], "O62": [6.69, 4.08, 7.16], "O63": [8.92, 9.7, 3.79], "O65": [7.43, 10.32, 6.64], "O66": [5.18, 0.53, 5.04], "O68": [8.17, 1.55, 4.75], "O70": [10.56, 9.45, 0.86], "O72": [6.38, 2.76, 3.12], "O78": [8.21, 7.31, 6.87], "O80": [1.45, 7.23, 0.11], "O84": [0.66, 4.88, 1.72], "O85": [3.27, 0.11, 7.55], "O86": [4.6, 9.03, 6.69], "O94": [5.81, 1.55, 7.75], "O95": [7.29, 7.54, -0.11], "O96": [9.24, 3.68, 3.73], "O97": [3.04, 0.65, 10.3], "O104": [9.94, 6.37, 4.22]}}, {"charge": "−3", "unpaired_electrons": 0, "lowest_of_the_charges_tried_at_fermi_levels": "above 2.12 eV", "formation_energy_in_r2scan_ev": 9.96, "correction_included_in_hse06_ev": 1.88, "unpaired_electrons_tried_in_either_method": [0], "starts": {"HSE06": 2, "r²SCAN": 9}, "largest_force_ev_per_angstrom": 0.013, "relaxed_positions_of_atoms_that_moved_over_0.15_angstrom": {"Ga2": [8.09, 7.16, 8.9], "Ga11": [-0.12, 8.9, 7.6], "Ga12": [5.35, 5.08, 6.4], "Ga15": [5.49, 1.21, 3.36], "Ga17": [7.66, 10.52, 4.72], "Ga21": [6.48, 8.32, 6.68], "Ga24": [8.32, 2.27, 2.9], "Ga25": [3.79, 2.03, 11.27], "Ga27": [9.96, 5.15, 2.87], "Ga35": [0.95, 4.13, 10.81], "Ga37": [7.23, 1.42, 10.7], "O46": [2.14, 3.04, 0.8], "O49": [6.82, 0.02, 3.01], "O54": [6.37, 7.81, 8.46], "O57": [5.42, 1.03, 0.24], "O60": [5.8, 6.69, 5.76], "O61": [3.93, 1.32, 2.34], "O62": [6.68, 4.07, 7.16], "O63": [8.94, 9.74, 3.72], "O65": [7.45, 10.29, 6.61], "O66": [5.13, 0.55, 5.05], "O68": [8.18, 1.55, 4.75], "O69": [8.07, 2.53, 1.05], "O70": [10.55, 9.49, 0.87], "O72": [6.38, 2.76, 3.12], "O74": [2.76, 9.75, 1.33], "O78": [8.21, 7.3, 6.86], "O80": [1.45, 7.26, 0.12], "O83": [7.15, 7.95, 2.5], "O84": [0.66, 4.88, 1.71], "O85": [3.25, 0.11, 7.56], "O86": [4.6, 9.06, 6.69], "O92": [5.44, 9.26, 0.68], "O94": [5.8, 1.54, 7.74], "O95": [7.3, 7.49, -0.15], "O96": [9.22, 3.69, 3.71], "O97": [3.04, 0.64, 10.31], "O104": [9.96, 6.36, 4.22]}}]}